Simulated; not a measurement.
{"material": "amorphous Sn₆₃Ga₂₂Zn₁₅ oxide", "nominal_atomic_percent": {"Ga": 8.03, "O": 63.5, "Sn": 22.99, "Zn": 5.47}, "how_its_cells_were_made": "The learned potential PET-MAD-S 1.6 cooled 6 melts of about 100 atoms (starting temperature 3100 to 3500 K) at 68 to 77 K/ps, with its pressure corrected to DFT's, to 45% of their starting temperature, and then to 300 K in a few ps. VASP, in r²SCAN+rVV10 without spin, then relaxed each glass's atoms and volume at 0 K. Springs kept the hot anions from pairing. So fast a quench leaves more disorder than a real glass has, and the composition may really crystallise or unmix.", "cells": 6, "density": {"method": "The volume that VASP's r²SCAN+rVV10 gave after the learned potential's quench.", "known_error": "It was 4% from the measured density (root mean square) in 45 oxide glasses and dense films.", "g_per_cm3": 6.26}, "thermal_conductivity": {"method": "Calculated by the harmonic theory of Allen and Feldman, in r²SCAN+rVV10 without spin, by our plane-wave PAW DFT code. That relaxed each cell's atoms again at its volume, to 0.003 eV/Å, and found its force constants by perturbation theory, at 500 eV and Γ. They were interpolated to 4×4×4 wavevectors, with the long-ranged forces of the Born charges. A mode's diffusivity sums its couplings to the others by the heat flux, and we gave that sum's delta function a Gaussian's standard deviation of 1 to 1.1 meV, which is four spacings of the lower half of the modes. The modes have Bose–Einstein statistics, and the structure is frozen at every temperature. Anharmonicity, the long free paths of sound waves, any electrons' heat and a film's interfaces are left out.", "known_error": "It usually reads low, and it failed its check on films. For about 55 bulk oxide glasses at room temperature, it gave a median 0.8 of the measured value, and 0.65 to 1.1 for eight in ten. About a quarter of those were measured as diffusivities, which we multiplied by our own heat capacities. For 19 oxide and nitride films the median was 0.8 too, but that range was 0.5 to 1.6, and it predicted the changes between one laboratory's films no better than assuming none. In–Zn and In–Ga–Zn oxides read 0.45 to 0.75, and no oxide of Hf or Zr could be checked. Other temperatures are nearly unchecked, and the cold values can be much lower still, as Si₃N₄'s was at 100 K.", "numerical_tests": "In tests on three to fourteen oxide cells each, other k-points, a higher cutoff or HSE06 moved the value at 300 K by under 2%. Twice the atoms moved Al₂O₃'s by 2%, and SiO₂'s by −1 ± 8%. VASP's force constants, with our own sum, agreed within 3% in two cells.", "cautions": ["Some of these results are doubtful; see the notes after them."], "at_300_k_w_per_m_k": 0.831, "its_standard_error_over_the_cells": 0.02, "by_cell_at_300_k_w_per_m_k": {"1": 0.837, "2": 0.79, "3": 0.831, "4": 0.904, "5": 0.816, "6": 0.806}, "thermal_diffusivity_at_300_k_mm2_per_s": 0.328, "by_temperature_w_per_m_k": {"100 K": 0.444, "150 K": 0.597, "200 K": 0.704, "250 K": 0.778, "300 K": 0.831, "400 K": 0.895, "500 K": 0.931, "600 K": 0.952}, "notes_on_the_results": {"cautions": ["In cell 3, some interpolated modes away from Γ are imaginary, and are left out."]}}, "minimum_thermal_conductivity": {"method": "Cahill and Pohl's formula, for comparison, with the speeds of sound from Voigt's averages of VASP's r²SCAN+rVV10 elastic constants. For those a learned potential proposed how the ions follow a strain.", "known_error": "For about 75 oxides and nitrides, the value at 300 K was a median 1.0 times the measured one, and 0.7 to 1.6 for eight in ten. Such cells' Young's moduli average about a fifth under the measured ones, so the speeds are probably a tenth low.", "longitudinal_and_transverse_speeds_km_per_s": [5.27, 2.71], "at_300_k_w_per_m_k": 0.98, "at_high_temperature_w_per_m_k": 1.1}, "thermodynamics": {"method": "Our harmonic sums over the same r²SCAN+rVV10 modes of our DFT code, at constant volume.", "known_error": "They weren't checked against measurements. They leave out anharmonicity, expansion, the glass transition and the configurational entropy.", "heat_capacity_j_per_g_k": {"100 K": 0.169, "150 K": 0.253, "200 K": 0.319, "250 K": 0.368, "300 K": 0.404, "400 K": 0.451, "500 K": 0.477, "600 K": 0.493}, "vibrational_entropy_at_300_k_j_per_k_and_mole_of_atoms": 19.9, "zero_point_energy_mev_per_atom": 68.1}, "vibrations": {"method": "Our sums over the same harmonic r²SCAN+rVV10 modes and Allen–Feldman diffusivities of our DFT code, with the cells pooled. A participation ratio is 1 where all atoms share a mode's energy equally.", "known_error": "They weren't checked against measurements. In four cells of various glasses, VASP's wavenumbers agreed within about 5 cm⁻¹ (root mean square). So small a cell describes the lowest band poorly, and overstates a localised mode's participation ratio.", "columns": ["per cent of the modes", "their mean diffusivity in mm²/s", "per cent of the conductivity at 300 K", "their mean participation ratio at Γ", "per cent of the infrared intensity at Γ, by the Born charges of every cell"], "by_wavenumber_per_cm": {"0 to 50": [1.4, 0.985, 5.6, 0.16, 0.3], "50 to 100": [7.0, 0.511, 14.3, 0.26, 0.9], "100 to 150": [10.3, 0.424, 17.1, 0.32, 2.1], "150 to 200": [9.8, 0.395, 14.7, 0.39, 4.2], "200 to 250": [9.5, 0.339, 11.9, 0.41, 6.9], "250 to 300": [8.4, 0.279, 8.2, 0.4, 7.3], "300 to 350": [6.5, 0.231, 5.0, 0.35, 8.7], "350 to 400": [5.6, 0.211, 3.7, 0.27, 8.9], "400 to 450": [5.7, 0.218, 3.6, 0.25, 11.2], "450 to 500": [6.0, 0.245, 3.9, 0.25, 11.7], "500 to 550": [5.8, 0.254, 3.6, 0.25, 10.6], "550 to 600": [5.6, 0.247, 3.1, 0.24, 9.1], "600 to 650": [5.1, 0.224, 2.3, 0.21, 7.5], "650 to 700": [4.7, 0.206, 1.7, 0.19, 5.2], "700 to 750": [4.7, 0.142, 1.1, 0.15, 2.8], "750 to 800": [3.0, 0.069, 0.3, 0.08, 2.2], "800 to 850": [0.9, 0.024, 0.0, 0.03, 0.6], "850 to 900": [0.1, 0.001, 0.0, 0.02, 0.0]}}, "dielectric_response": {"method": "Perturbation theory in r²SCAN+rVV10 by our DFT code, on a shifted 2×2×2 mesh, with the ions' part from the harmonic modes at Γ. One soft mode can dominate that part in a cell, so these are medians over every cell.", "known_error": "These weren't themselves checked against measurements. In 356 oxide cells both constants were a median 2% above those of a method in VASP, whose static constant erred by about 25% against measured oxides. That one was 1.6 to 1.8 times too high for five of nine films with much La or Zr, and only 0.4 to 0.6 of the four highest measured constants, those of Nb₂O₅, SrTa₂O₆, LaLuO₃ and a bismuth borate.", "electronic_dielectric_constant": 4.18, "static_dielectric_constant": 15.7, "mean_born_charges_e": {"Ga": 3.09, "O": -2.06, "Sn": 4.08, "Zn": 2.26}}, "run_times": ["r²SCAN+rVV10 relaxation, perturbation theory with a field and Allen–Feldman sums in our DFT code, 6 runs (99 to 101 atoms): 551 to 770 s each on 16 vCPUs (AMD EPYC)."]}